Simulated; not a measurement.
{"material": "ZrO2 with Ge on 6.25% of the cation sites, as a (001) film at +1% biaxial strain", "wanted": "its permittivity, stiffness and piezoelectric constants", "series": ["Fluorite oxides with 2 Ge on cation sites, in a cell of 32 formula units, as a (001) film at +1% strain: the host changes", "ZrO2 with 2 X on cation sites, in a cell of 32 formula units, as a (001) film at +1% strain: the element X changes", "ZrO2 with 2 Ge on cation sites, in a cell of 32 formula units, as a (001) film: the strain changes"], "method": "Plane-wave PAW DFT in our DFT code, at 0 K, in a neutral periodic cell of 32 formula units, Zr30Ge2O64, with a smooth cutoff centred at 570 eV (510 in HSE06). Structures were searched with the learned potential PET-MAD, and relaxed on the forces of r²SCAN+rVV10. The cations are in one fixed quasi-random arrangement. The search for the tetragonal phase leans against forms in which Hf and Zr lose their eighth bond, so such a form can lie lower. The film is a bulk cell with no surfaces, whose plane is held at this strain from the same composition's stress-free polar phase (positive is tensile). It can stretch and shear out of that plane. The other phases are clamped to that plane, each in the lowest of the orientations that fit it best. One that wasn't found may last in an orientation that fits less well. Values in r²SCAN, PBEsol and LDA are each relaxed again in that functional, on its own lattice. Gaps are between the last filled and the first empty level on four k-points that include Γ, after a search for lower electronic states, and HSE06's are on the r²SCAN+rVV10 structures. Optical permittivities and Born charges are by perturbation theory, on k-points that our DFT code refines. The ions' harmonic response, the stiffness and the Berry phases are by finite differences on the k-point (¼, ¼, ¼).", "definitions": "Permittivities are relative and at fixed strain, stiffnesses are at fixed field, and piezoelectric constants are the proper ones. All are those of one domain, with no part from moving walls, hopping defects or a change of phase. Axes 1, 2 and 3 are x, y and z, which lie along or near each cell's a, b and c. In the polar phase a is the long axis, and c points along the polarisation as counted from the fluorite structure. The tetragonal phase has a cell like the fluorite's, and its fourfold axis is that of its largest shift, which is usually a. d33f is along the normal of the film, with the plane across it clamped. A mean is a third of the trace. Stiffnesses are the slopes of the stress in the strained state, and C13 is that of σ3. The effective polar frequency is that at which one vibration with all the Born charges' strength would give the ions' part of the permittivity. The shifts are means along axis 3, for a field or a strain along it, and linearity is tested only there. Coordinations are Hoppe's effective ones.", "known_errors": ["Mean errors of r²SCAN+rVV10 against measurements at room temperature, with marks that were set beforehand: monoclinic and polar fluorites' static permittivity, 17% on 4 values (mark 25%); bulk yttria-stabilised zirconia's static permittivity, 21% on 4 values (mark 20%) and 44% on 1 change with doping, which misses; doped tetragonal and cubic films' static permittivity, 41% on 6 values (mark 25%), which misses; yttria-stabilised zirconia's optical permittivity, 9% on 1 value (mark 10%).", "For HfO2 and its alloys alone, the sizes were off by these amounts: static permittivity −31 to +145% (8 values).", "For ZrO2 and its alloys alone, the sizes were off by these amounts: static permittivity −11 to +27% (6 values); optical permittivity +9% (1 value).", "Laboratories differ by up to about half on these permittivities. Stiffnesses, piezoelectric constants, strained films and uncompensated vacancies weren't checked against measurements.", "Against denser k-meshes, in one or two doped cells, the semilocal permittivities, stiffnesses and e33 moved by 0.2% at most, and the shears' e by under 2%, but the one k-point splits tetragonal HfO2's two equal principal values by up to 6%.", "In 16 polar cells VASP, along our DFT code's patterns of shifts, differed on average by 2.9% in the ions' part of ε33, 3.7% in e33 and 0.6% in C33.", "In 3 doped hafnias, the standard deviation between two or three quasi-random arrangements was 0 to 2% in the monoclinic phase's mean static permittivity, 1 to 5% in the polar one's, 18 to 39% in the tetragonal one's and 7 to 43% in e33.", "In 5 doped zirconias, the standard deviation between two or three quasi-random arrangements was 0 to 1% in the monoclinic phase's mean static permittivity, 1 to 10% in the polar one's, 2 to 7% in the tetragonal one's and 3 to 32% in e33."], "doubts": ["Some of these results are doubtful; see the notes after them."], "phases": {"polar orthorhombic (Pca2₁)": {"mean_static_permittivity": {"r²SCAN+rVV10": 28.1, "r²SCAN": 29.3, "PBEsol": 29.2, "LDA": 27.2}, "static_permittivity_normal_to_the_film": {"r²SCAN+rVV10": 31.7, "r²SCAN": 33.0, "PBEsol": 32.2, "LDA": 30.1}, "static_permittivity_11_22_33": {"r²SCAN+rVV10": [20.7, 31.9, 31.7], "r²SCAN": [20.9, 33.8, 33.0], "PBEsol": [22.0, 33.4, 32.2], "LDA": [21.0, 30.3, 30.1]}, "mean_optical_permittivity": {"r²SCAN+rVV10": 4.98, "r²SCAN": 4.96, "PBEsol": 5.45, "LDA": 5.44}, "e33_C_per_m2": {"r²SCAN+rVV10": -2.07, "r²SCAN": -1.97, "PBEsol": -1.97, "LDA": -2.16}, "e31_C_per_m2": {"r²SCAN+rVV10": -2.55, "r²SCAN": -2.83, "PBEsol": -2.51, "LDA": -2.13}, "e32_C_per_m2": {"r²SCAN+rVV10": -2.05, "r²SCAN": -1.98, "PBEsol": -2.02, "LDA": -2.06}, "e15_C_per_m2": {"r²SCAN+rVV10": -0.46, "r²SCAN": -0.52, "PBEsol": -0.47, "LDA": -0.36}, "e24_C_per_m2": {"r²SCAN+rVV10": 0.91, "r²SCAN": 0.88, "PBEsol": 0.9, "LDA": 0.92}, "d33f_pm_per_V": {"r²SCAN+rVV10": -5.75, "r²SCAN": -5.58, "PBEsol": -5.71, "LDA": -6.0}, "C11_C22_C33_GPa": {"r²SCAN+rVV10": [263, 362, 364], "r²SCAN": [229, 358, 361], "PBEsol": [260, 350, 352], "LDA": [305, 368, 365]}, "C23_C13_C12_GPa": {"r²SCAN+rVV10": [126, 83, 95], "r²SCAN": [125, 68, 84], "PBEsol": [124, 86, 95], "LDA": [130, 105, 113]}, "C44_C55_C66_GPa": {"r²SCAN+rVV10": [77, 49, 87], "r²SCAN": [75, 36, 78], "PBEsol": [73, 48, 85], "LDA": [78, 62, 98]}, "gap_eV": {"r²SCAN+rVV10": 4.34, "r²SCAN": 4.37, "PBEsol": 3.71, "LDA": 3.71, "HSE06": 5.47}, "lattice_constants_A": {"r²SCAN+rVV10": [5.349, 5.093, 5.04], "r²SCAN": [5.372, 5.104, 5.054], "PBEsol": [5.332, 5.083, 5.028], "LDA": [5.28, 5.048, 4.987]}, "what_explains_them_in_r²SCAN+rVV10": {"angles_deg": [90.7, 89.8, 90.0], "volume_per_cation_site_A3": 34.32, "density_g_per_cm3": 5.906, "by_element": {"Ge": {"coordination": 5.4, "bond_A": 1.91, "bader_charge_e": 2.51, "mean_born_charge_e": 4.45, "shift_against_O_pm_per_MV_per_cm": 0.67, "shift_against_O_pm_per_percent_of_strain": -0.25}, "Zr": {"coordination": 6.4, "bond_A": 2.138, "bader_charge_e": 2.69, "mean_born_charge_e": 5.36, "shift_against_O_pm_per_MV_per_cm": 1.19, "shift_against_O_pm_per_percent_of_strain": -1.48}, "O": {"coordination": 3.1, "bond_A": 2.117, "bader_charge_e": -1.34, "mean_born_charge_e": -2.65}}, "mean_stress_in_the_plane_GPa": 3.7, "anions'_mean_polar_shift_A": 0.218, "effective_polar_frequency_per_cm": 281, "ions'_part_of_the_permittivity_33": {"linear": 26.7, "between fields of ±1 MV/cm": 26.9}, "with_the_ions_clamped": {"e33_C_per_m2": 0.55, "C33_GPa": 424}, "ions'_part_of_e33_C_per_m2": {"linear": -2.62, "between strains of ±0.5%": -2.63}}}, "tetragonal (P4₂/nmc)": {"orientation": "It has its fourfold axis in the film's plane.", "mean_static_permittivity": {"r²SCAN+rVV10": 34.0, "PBEsol": 32.0, "LDA": 34.1}, "static_permittivity_normal_to_the_film": {"r²SCAN+rVV10": 40.4, "PBEsol": 38.6, "LDA": 40.6}, "static_permittivity's_principal_values": {"r²SCAN+rVV10": [18.7, 36.6, 46.6], "PBEsol": [19.8, 35.5, 40.7], "LDA": [19.7, 36.6, 46.0]}, "mean_optical_permittivity": {"r²SCAN+rVV10": 4.95, "r²SCAN": 4.91, "PBEsol": 5.39, "LDA": 5.39}, "gap_eV": {"r²SCAN+rVV10": 4.74, "r²SCAN": 4.73, "PBEsol": 4.16, "LDA": 4.19, "HSE06": 5.9}, "lattice_constants_A": {"r²SCAN+rVV10": [5.349, 5.093, 5.05], "r²SCAN": [5.372, 5.104, 5.067], "PBEsol": [5.332, 5.083, 5.044], "LDA": [5.28, 5.048, 4.999]}, "share_of_Hf_and_Zr_with_eight_bonds_of_those_that_vacancies_allow": {"r²SCAN+rVV10": 0.53, "r²SCAN": 0.53, "PBEsol": 0.47, "LDA": 0.6}, "no_value": {"r²SCAN": "It has a vibration that is unstable or too flat to judge, so nothing is given in which the ions move."}, "what_explains_them_in_r²SCAN+rVV10": {"angles_deg": [89.9, 86.6, 90.0], "volume_per_cation_site_A3": 34.33, "density_g_per_cm3": 5.904, "by_element": {"Ge": {"coordination": 4.0, "bond_A": 1.787, "bader_charge_e": 2.5, "mean_born_charge_e": 3.96, "shift_against_O_pm_per_MV_per_cm": 1.48}, "Zr": {"coordination": 6.2, "bond_A": 2.134, "bader_charge_e": 2.69, "mean_born_charge_e": 5.35, "shift_against_O_pm_per_MV_per_cm": 1.47}, "O": {"coordination": 2.9, "bond_A": 2.099, "bader_charge_e": -1.34, "mean_born_charge_e": -2.63}}, "mean_stress_in_the_plane_GPa": 3.4, "anions'_mean_tetragonal_shift_along_a_b_c_A": [0.35, 0.0, 0.04], "effective_polar_frequency_per_cm": 248, "ions'_part_of_the_permittivity_33": {"linear": 35.4, "between fields of ±1 MV/cm": 35.2}}}, "monoclinic (P2₁/c)": {"orientation": "It has its long axis (when stress-free) in the film's plane and its twofold axis in the film's plane.", "mean_static_permittivity": {"r²SCAN+rVV10": 19.6, "r²SCAN": 20.2, "PBEsol": 20.2, "LDA": 19.1}, "static_permittivity_normal_to_the_film": {"r²SCAN+rVV10": 22.5, "r²SCAN": 23.0, "PBEsol": 23.3, "LDA": 22.0}, "static_permittivity's_principal_values": {"r²SCAN+rVV10": [16.5, 19.7, 22.5], "r²SCAN": [17.2, 20.3, 23.0], "PBEsol": [17.1, 20.3, 23.3], "LDA": [16.1, 19.1, 22.0]}, "mean_optical_permittivity": {"r²SCAN+rVV10": 4.83, "r²SCAN": 4.81, "PBEsol": 5.26, "LDA": 5.24}, "gap_eV": {"r²SCAN+rVV10": 4.14, "r²SCAN": 4.17, "PBEsol": 3.49, "LDA": 3.47, "HSE06": 5.24}, "lattice_constants_A": {"r²SCAN+rVV10": [5.349, 5.093, 5.152], "r²SCAN": [5.372, 5.104, 5.163], "PBEsol": [5.332, 5.083, 5.15], "LDA": [5.28, 5.048, 5.115]}, "what_explains_them_in_r²SCAN+rVV10": {"angles_deg": [90.0, 98.7, 90.0], "volume_per_cation_site_A3": 34.68, "density_g_per_cm3": 5.845, "by_element": {"Ge": {"coordination": 5.6, "bond_A": 1.918, "bader_charge_e": 2.53, "mean_born_charge_e": 4.47, "shift_against_O_pm_per_MV_per_cm": 0.61}, "Zr": {"coordination": 6.5, "bond_A": 2.128, "bader_charge_e": 2.68, "mean_born_charge_e": 5.29, "shift_against_O_pm_per_MV_per_cm": 0.68}, "O": {"coordination": 3.3, "bond_A": 2.112, "bader_charge_e": -1.34, "mean_born_charge_e": -2.62}}, "mean_stress_in_the_plane_GPa": -2.2, "effective_polar_frequency_per_cm": 349, "ions'_part_of_the_permittivity_33": {"linear": 17.5, "between fields of ±1 MV/cm": 17.6}}}}, "changes": {"from": "ZrO2 with Ge on 6.25% of the cation sites, as a (001) film at 0% biaxial strain", "the polar phase's static permittivity normal to the film": {"r²SCAN+rVV10": 0.6, "r²SCAN": 0.7, "PBEsol": 0.8, "LDA": 0.9, "methods_agree_on_the_sign": "yes"}, "the polar phase's e33, in C/m²": {"r²SCAN+rVV10": -0.19, "r²SCAN": -0.23, "PBEsol": -0.21, "LDA": -0.21, "methods_agree_on_the_sign": "yes"}, "the polar phase's d33 with its plane clamped, in pm/V": {"r²SCAN+rVV10": -0.79, "r²SCAN": -0.97, "PBEsol": -0.9, "LDA": -0.87, "methods_agree_on_the_sign": "yes"}, "the tetragonal phase's static permittivity normal to the film, with its fourfold axis in the film's plane": {"r²SCAN+rVV10": -8.3, "PBEsol": -13.0, "LDA": -6.5, "methods_agree_on_the_sign": "yes", "note": "In at least one method the other case's tetragonal cell is far from its pure phase."}}, "r²SCAN+rVV10_structure_of_the_polar_phase": {"cell_A": [[10.698, 0.0, 0.0], [0.0, 10.185, 0.0], [0.036, -0.117, 10.079]], "fractional_positions": {"Ge": "0.9716 0.0084 0.9935; 0.7795 0.5028 0.7351", "Zr": "0.9838 0.9919 0.5008; 0.0107 0.7665 0.7605; 0.0195 0.7615 0.2469; 0.9782 0.4935 0.9962; 0.9928 0.4982 0.4975; 0.0122 0.2542 0.7437; 0.0140 0.2531 0.2481; 0.7609 0.9903 0.7523; 0.7693 0.9960 0.2427; 0.7318 0.7409 0.9866; 0.7367 0.7595 0.4977; 0.7685 0.4912 0.2557; 0.7298 0.2621 0.9979; 0.7408 0.2629 0.5086; 0.4917 0.9912 0.9993; 0.4884 0.9922 0.5023; 0.5072 0.7485 0.7458; 0.5194 0.7547 0.2501; 0.4783 0.4869 0.0059; 0.4842 0.4962 0.5015; 0.5102 0.2562 0.7512; 0.5202 0.2574 0.2580; 0.2642 0.9943 0.7563; 0.2721 0.9910 0.2521; 0.2384 0.7531 0.0030; 0.2333 0.7599 0.5052; 0.2584 0.4941 0.7522; 0.2623 0.4875 0.2532; 0.2329 0.2487 0.0006; 0.2386 0.2546 0.4993", "O": "0.8542 0.8599 0.8759; 0.8864 0.8591 0.6238; 0.8619 0.8586 0.3684; 0.9215 0.8881 0.1212; 0.9202 0.5991 0.8226; 0.8162 0.5934 0.5792; 0.9316 0.5966 0.3294; 0.8212 0.5997 0.0851; 0.8337 0.3806 0.8664; 0.8950 0.3694 0.6257; 0.8662 0.3575 0.3748; 0.8880 0.3564 0.1187; 0.9301 0.0965 0.8376; 0.8261 0.1031 0.5902; 0.9316 0.0954 0.3315; 0.8224 0.0963 0.0688; 0.6055 0.8750 0.8704; 0.6385 0.8947 0.6221; 0.6138 0.8929 0.3720; 0.6555 0.8796 0.1198; 0.6787 0.6298 0.8160; 0.5676 0.6622 0.5689; 0.6816 0.6538 0.3270; 0.5681 0.6510 0.0724; 0.5859 0.3658 0.8956; 0.6542 0.3986 0.6492; 0.6162 0.3916 0.3887; 0.6387 0.3915 0.1351; 0.6742 0.1455 0.8323; 0.5735 0.1620 0.5750; 0.6875 0.1579 0.3303; 0.5752 0.1476 0.0887; 0.3554 0.8591 0.8770; 0.3875 0.8610 0.6280; 0.3648 0.8564 0.3781; 0.4055 0.8617 0.1259; 0.4233 0.5940 0.8319; 0.3208 0.5993 0.5823; 0.4319 0.5904 0.3248; 0.3149 0.5904 0.0820; 0.3453 0.3616 0.8776; 0.3918 0.3637 0.6281; 0.3638 0.3594 0.3790; 0.3880 0.3512 0.1294; 0.4292 0.0943 0.8301; 0.3224 0.0951 0.5804; 0.4339 0.0954 0.3316; 0.3210 0.0886 0.0742; 0.0954 0.9032 0.9004; 0.1356 0.8930 0.6381; 0.1131 0.8915 0.3847; 0.1659 0.8639 0.1475; 0.1722 0.6607 0.8279; 0.0683 0.6592 0.5833; 0.1786 0.6493 0.3364; 0.0671 0.6498 0.0758; 0.0970 0.3896 0.8708; 0.1426 0.3901 0.6222; 0.1129 0.3876 0.3732; 0.1372 0.3811 0.1233; 0.1789 0.1597 0.8206; 0.0717 0.1554 0.5734; 0.1829 0.1558 0.3226; 0.0669 0.1357 0.0732"}}, "notes_on_the_results": {"doubts": ["The polar phase's softest strain has a modulus of 48 GPa in r²SCAN+rVV10, 34 GPa in r²SCAN, 46 GPa in PBEsol and 60 GPa in LDA, so the constants d that involve it are uncertain.", "In every method the tetragonal cell has distorted with the cell's own period, and only 47 to 60% of the Hf and Zr that could have eight bonds keep them. That can halve its permittivity."]}, "run_times": ["one phase's search with PET-MAD, and its r²SCAN+rVV10 relaxations in our DFT code, 3 runs (96 atoms): 198 to 278 s each on 4 vCPUs (AMD EPYC).", "one phase's search with PET-MAD, and its r²SCAN+rVV10 relaxations in our DFT code, 3 runs (96 atoms): 180 to 266 s each on 8 vCPUs (AMD EPYC).", "one phase's r²SCAN+rVV10 relaxations in our DFT code as a clamped film, with starts and steps from PET-MAD, 3 runs (96 atoms): 280 to 613 s each on 8 vCPUs (AMD EPYC).", "r²SCAN+rVV10 relaxations and responses to fields and strains, for 3 phases, in our DFT code (96 atoms): 1,809 s on 16 vCPUs (AMD EPYC).", "the phases relaxed again in r²SCAN, in our DFT code, with steps from PET-MAD (96 atoms): 180 s on 8 vCPUs (AMD EPYC).", "r²SCAN relaxations and responses to fields and strains, for 3 phases, in our DFT code (96 atoms): 1,820 s on 16 vCPUs (AMD EPYC).", "the phases relaxed again in PBEsol, in our DFT code, with steps from PET-MAD (96 atoms): 127 s on 8 vCPUs (AMD EPYC).", "PBEsol relaxations and responses to fields and strains, for 3 phases, in our DFT code (96 atoms): 1,416 s on 16 vCPUs (AMD EPYC).", "the phases relaxed again in LDA, in our DFT code, with steps from PET-MAD (96 atoms): 152 s on 8 vCPUs (AMD EPYC).", "LDA relaxations and responses to fields and strains, for 3 phases, in our DFT code (96 atoms): 695 s on 16 vCPUs (AMD EPYC).", "HSE06 single points in our DFT code, with a search for lower electronic states (96 atoms): 22 s on one H200."]}